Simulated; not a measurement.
{"formula": "AgMoO2(AsO4)", "space_group": "P2_12_12_1", "property": "electric field gradients and quadrupole couplings", "method": {"name": "r²SCAN", "program": "dft", "known_error": "In our tests on 74 crystals, 83 quadrupole couplings of various elements lay typically 10% from the measured ones, and within 25% four times in five, though small ones can be far off."}, "notes": ["The gradients are for atoms at rest. Vzz is the tensor's principal value of largest size. A coupling is the size of eQVzz/h, for the isotope's tabulated quadrupole moment Q (Stone, IAEA, INDC(NDS)-0833, 2021). A site's number counts its element's sites in the structure's order.", "The remaining notes are on the crystal's structure and ground state.", "r²SCAN puts Cu's and Ag's filled d levels too high, so such a compound's gap is typically 0.8 to 1.5 eV too narrow, and can close."], "values": {"sites": {"Ag": {"Vzz_1e21_V_per_m2": -5.93, "asymmetry": 0.4}, "Mo": {"Vzz_1e21_V_per_m2": -7.48, "asymmetry": 0.7, "isotope": "95Mo", "quadrupole_coupling_size_MHz": 3.98, "highest_NQR_line_MHz": 1.11}, "As": {"Vzz_1e21_V_per_m2": -4.97, "asymmetry": 0.23, "Vzz_axis": "along c", "isotope": "75As", "quadrupole_coupling_size_MHz": 37.4, "highest_NQR_line_MHz": 18.9}, "O1": {"Vzz_1e21_V_per_m2": 13.0, "asymmetry": 0.33, "isotope": "17O", "quadrupole_coupling_size_MHz": 8.05, "highest_NQR_line_MHz": 2.37}, "O2": {"Vzz_1e21_V_per_m2": 12.6, "asymmetry": 0.28, "isotope": "17O", "quadrupole_coupling_size_MHz": 7.79, "highest_NQR_line_MHz": 2.3}, "O3": {"Vzz_1e21_V_per_m2": 6.06, "asymmetry": 0.39, "isotope": "17O", "quadrupole_coupling_size_MHz": 3.75, "highest_NQR_line_MHz": 1.09}, "O4": {"Vzz_1e21_V_per_m2": 13.1, "asymmetry": 0.25, "isotope": "17O", "quadrupole_coupling_size_MHz": 8.09, "highest_NQR_line_MHz": 2.4}, "O5": {"Vzz_1e21_V_per_m2": 12.9, "asymmetry": 0.28, "isotope": "17O", "quadrupole_coupling_size_MHz": 8.01, "highest_NQR_line_MHz": 2.37}, "O6": {"Vzz_1e21_V_per_m2": 4.73, "asymmetry": 0.66, "isotope": "17O", "quadrupole_coupling_size_MHz": 2.93, "highest_NQR_line_MHz": 0.819}}}, "structure": {"cell": {"a": 6.547, "b": 7.496, "c": 10.044}, "sites": [["Ag", "4a", 0.0154, 0.1457, 0.0059], ["Mo", "4a", 0.2376, 0.7036, 0.8191], ["As", "4a", 0.2444, 0.7084, 0.1606], ["O", "4a", 0.0374, 0.8436, 0.1665], ["O", "4a", 0.0541, 0.1483, 0.6681], ["O", "4a", 0.2294, 0.9114, 0.8887], ["O", "4a", 0.2484, 0.4106, 0.5199], ["O", "4a", 0.2487, 0.5826, 0.2985], ["O", "4a", 0.2405, 0.7483, 0.6491]], "relaxed_in": "r²SCAN", "starting_structure": "a calculated one from the Alexandria database"}, "ground_state": {"method": "r²SCAN", "program": "dft", "energy_above_hull_meV_per_atom": 0, "magnetic_order": "none"}, "notes_on_the_results": {"notes": ["By Löwdin's projections, As's p orbital along the axis of Vzz holds 0.66 electrons, and the two across it 0.66 each on average. These counts move charge from anions to cations, so they compare only between sites with like neighbours, and to about 0.03 electron. In our tests an imbalance of under 0.2 electron followed the gradient poorly."]}, "run_times": {"this_property": ["r²SCAN single point with electric field gradients (36 atoms, 80 k-points): 27 s on 16 vCPUs (AMD EPYC).", "r²SCAN single point (36 atoms, 80 k-points): 43 s on 16 vCPUs (AMD EPYC).", "Together these used 19 vCPU-minutes."]}}